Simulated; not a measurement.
{"formula": "PbGeO3", "space_group": "Pm-3m", "property": "Bader charges", "method": {"name": "r²SCAN, with Bader's analysis of the density", "program": "our DFT code", "known_error": "In our tests on over 100 crystals, our DFT code's and VASP's mean charges of an element differed by 0.01 e in the median, and by about 0.3 e at most, in perchlorates, where our DFT code's match a calculation with all the electrons."}, "notes": ["A Bader charge is not an oxidation state: in a salt it's usually smaller, and in an alloy it also counts how the atoms share the space.", "Our own script averages the atoms' charges, and gives any maximum of the density on a bond between two like atoms of a non-metal or metalloid to those atoms.", "The values leave out spin–orbit coupling.", "The remaining notes are on the crystal's structure and ground state.", "A real form can lie above another if it is made at high pressure or temperature. DFT can also misrank two forms, as r²SCAN puts rutile above anatase, and hcp Co above bcc."], "caution": "The crystal's structure or ground state is in some doubt; see the notes after the results.", "values": {"mean_charges_e": {"Pb": 1.46, "Ge": 2.55, "O": -1.34}, "mean_basin_volumes_Å3": {"Pb": 17.3, "Ge": 6.1, "O": 11.1}}, "structure": {"cell": {"a": 3.84}, "sites": [["Pb", "1a", 0, 0, 0], ["Ge", "1b", 0.5, 0.5, 0.5], ["O", "3c", 0, 0.5, 0.5]], "relaxed_in": "r²SCAN", "starting_structure": "a calculated one from the Materials Project"}, "ground_state": {"method": "r²SCAN", "program": "our DFT code", "energy_above_hull_meV_per_atom": 177, "magnetic_order": "none"}, "notes_on_the_results": {"notes": ["The remaining notes are on the crystal's structure and ground state.", "The crystal lies 177 meV per atom above another structure of this formula, a measured one (COD 2209159) in space group R-3.", "In r²SCAN, a gap as narrow as this crystal's is often half the real one, or less."]}, "run_times": {"this_property": ["Our DFT code, r²SCAN single point with Bader charges (5 atoms, 686 k-points): 8 s on 4 vCPUs (Intel Xeon)."]}}